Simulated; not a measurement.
{"fragment": "CH3C(C)CH", "formula": "C4H4", "face": "TaSi₂(10-12)", "about": "Part of a network of reactions for the thermal atomic layer deposition of TaSi2 on itself. The slab was cut from the crystal at rev-vdW-DF2's lattice (a = 4.800, c = 6.586 Å), and is 7.6 Å thick, with its lowest 52% of atoms held and Si outermost. In rev-vdW-DF2 it had the lowest surface energy of 24 endings of 6 low-index faces that aren't polar, each in its smallest cell, at chemical potentials midway between those of the film's equilibria with its two neighbouring solids. In rev-vdW-DF2's tests of this slab with Cl, CO and an adatom, a finer k-mesh than the energies' moved an energy of adsorption by up to 0.009 eV (0.6%), a wider cell (where the site was the same) by 0.01 eV (0.7%), and more held layers by 0.06 eV (3.8%), where the percentages are of those energies' mean size.", "method": "Plane-wave PAW DFT. rev-vdW-DF2 made the structures and vibrations, from starts that learned potentials proposed, and r²SCAN+rVV10, optB88-vdW and RPBE are single points on those structures. optB88-vdW is close kin to rev-vdW-DF2, so their agreement shows little, and RPBE has no dispersion, so it binds large fragments too weakly. A star marks what is adsorbed. Each fragment is alone in its cell on a clean face, where a film that grows is crowded and rough. Energies are electronic, with no zero-point energy unless they say so. The slab is Ta27Si60, with its lowest 45 atoms held, in a cell of 1.53 nm² by 25 Å, with a dipole correction. Its k-mesh is 2×2 shifted for structures and 3×3 shifted for energies, which are extrapolated from a Gaussian smearing of 0.2 eV. Each energy had a search for lower electronic states. rev-vdW-DF2's also tested for a magnet, and the other methods have spin only where it found one. Free molecules and solids were relaxed in rev-vdW-DF2 too, in cells and meshes of their own, and each method has one cutoff for them and the slab. Atoms count as bonded within 1.22 times the sum of their covalent radii plus 0.1 Å, and hollows of different stacking aren't told apart. Wavenumbers are with the slab held still, so by the reduced mass the stretch of a bond to one of its atoms is too low, by up to about half where that atom is much the lighter.", "search": "The learned potential PET-MAD relaxed 112 starts, which were made by docking it at random sites. It then tried 64 changes to the lowest. Another learned potential relaxed 144 more starts. DFT relaxed 2 of the proposed structures.", "known_errors": ["Against 9 binding energies of H, O and small molecules on Ru, Rh and Ir, derived from measurements, the mean absolute error was 0.33 eV (29% of the mean size) in rev-vdW-DF2, 0.49 (43%) in r²SCAN+rVV10, 0.33 (29%) in optB88-vdW and 0.29 (25%) in RPBE. In rev-vdW-DF2, all of them were too strong. RPBE's error is mostly that of NH₃ and two alkanes, which it binds too weakly or not at all. In rev-vdW-DF2, 7 differences between them of over 0.2 eV (0.61 on average) were 25% off, and 100% had the right sign. So rev-vdW-DF2 missed our pass mark (0.2 eV and 25%, with differences under 50% off and 85% right in sign). Trends between faces are barely tested. No measured case had a halogen, a precursor or a large ligand, or was on Mo or a compound.", "A random 75 early fragments were searched again, about three times as hard and from another seed. In rev-vdW-DF2 that found a state over 0.1 eV lower (3% of a mean formation energy) in 6 of them, by at most 0.8 eV. The larger ones among them had had about 50 to 65 starts on PET-MAD, where later ones have 112."], "first_starts_that_became_something_else_on_PET-MAD": {"cyclo[C(CH3)CCH]*": 11}, "formation_energy_eV": {"reaction": "4 CH4(g) → CH3C(C)CH* + 6 H2(g)", "rev-vdW-DF2": 2.98, "r²SCAN+rVV10": 3.44, "optB88-vdW": 2.94, "RPBE": 4.36, "range": "1.42 eV, 41% of their mean size (0.50 eV without RPBE)", "signs": "agree"}, "in_rev-vdW-DF2": {"bonded": "C to 1 Si and 2 Ta; C to 1 Ta; C to 1 Si and 1 Ta", "bonds_to_the_slab_Å": {"C1–Si(s)": [1.88], "C1–Ta(s)": [2.21, 2.25], "C2–Ta(s)": [2.46], "C3–Si(s)": [1.87], "C3–Ta(s)": [2.44]}, "own_bonds_Å": {"C1–C2": 1.42, "C2–C3": 1.43, "C3–H4": 1.1, "C2–C5": 1.51, "C5–H6": 1.1, "C5–H7": 1.1, "C5–H8": 1.1}, "bader_charge_e": -2.15, "bader_charges_e": {"C1": -1.3, "C2": -0.04, "C3": -0.92, "H4": 0.04, "C5": 0.02, "H6": 0.02, "H7": 0.01, "H8": 0.02}, "work_function_eV": {"clean": 4.94, "with_it": 4.61}, "d_band_centre_of_the_bonded_atoms_when_clean_eV": 0.59, "largest_move_of_a_slab_atom_Å": 0.75, "wavenumbers_cm-1": "77 106 213 268 324 365 392 544 609 671 810 919 999 1004 1142 1296 1326 1349 1421 1427 2930 2979 2990 3025", "poses_and_their_eV_above_it_on_the_structures_mesh": [["C to 1 Si and 2 Ta; C to 1 Ta; C to 1 Si and 1 Ta", 0.0], ["C to 2 Si and 1 Ta; C to 1 Si and 1 Ta", 0.28]], "structure_Å": "C1 0.00 0.00 0.06; C2 0.96 0.24 1.08; C3 2.07 1.11 0.89; H4 2.84 1.02 1.66; C5 0.94 -0.61 2.34; H6 0.08 -0.29 2.95; H7 1.85 -0.49 2.93; H8 0.80 -1.67 2.10; Ta(s) -1.14 0.99 -1.55; Ta(s) 1.87 -0.18 -1.18; Si(s) -1.24 -1.40 -0.12; Si(s) 2.59 2.39 -0.38"}, "run_times": ["a search for a fragment's poses with the learned potential PET-MAD (95 atoms): 510 s on 16 vCPUs (AMD EPYC).", "relaxations with a learned potential, and not DFT (95 atoms): 19 s on one shared H100.", "rev-vdW-DF2 relaxation of a slab, 3 runs (87 to 95 atoms): 36 to 192 s each on 16 vCPUs (AMD EPYC).", "rev-vdW-DF2 single point on a slab, with a search for lower electronic states, 3 runs (87 to 95 atoms): 24 to 969 s each on 16 vCPUs (AMD EPYC, Intel Xeon).", "r²SCAN+rVV10 single point on a slab, with a search for lower electronic states, 2 runs (87 to 95 atoms): 135 to 235 s each on 16 vCPUs (AMD EPYC).", "optB88-vdW single point on a slab, with a search for lower electronic states, 2 runs (87 to 95 atoms): 43 to 100 s each on 16 vCPUs (AMD EPYC).", "RPBE single point on a slab, with a search for lower electronic states, 2 runs (87 to 95 atoms): 48 to 60 s each on 16 vCPUs (AMD EPYC).", "rev-vdW-DF2 force constants of an adsorbate by finite differences in the DFT code, 2 runs (95 atoms): 1,184 to 2,319 s each on 16 vCPUs (Intel Xeon)."]}